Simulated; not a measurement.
{"formula": "Ag2Hf3OF12", "space_group": "R-3m", "property": "band gap under pressure", "method": {"name": "r²SCAN, from cells of slightly less and more volume with the shape and atoms relaxed, at 0 K", "program": "dft", "known_error": "In our tests of r²SCAN on nine mostly stiff crystals without moments, the gap's dE/d ln V was on average 1.0 eV from the measured one and its dE/dP 7 meV per GPa, though a soft crystal's error per GPa can be many times that."}, "notes": ["The slopes leave out spin–orbit coupling, which can change them.", "The remaining notes are on the crystal's structure and ground state.", "r²SCAN puts Cu's and Ag's filled d levels too high, so such a compound's gap is typically 1 to 2 eV too narrow, and can close."], "values": {"gap_slope_with_pressure_meV_per_GPa": -51.4, "gap_slope_with_log_volume_eV": 3.89, "least_direct_gap_slope_with_log_volume_eV": 3.7, "hydrostatic_bulk_modulus_GPa": 75.6}, "structure": {"cell": {"a": 7.605, "c": 27.001}, "sites": [["Ag", "3a", 0, 0, 0], ["Ag", "3b", 0, 0, 0.5], ["Ag", "6c", 0, 0, 0.134], ["Hf", "18h", 0.1515, 0.8485, 0.2671], ["O", "6c", 0, 0, 0.2833], ["F", "18f", 0.347, 0, 0], ["F", "18h", 0.1119, 0.8881, 0.5877], ["F", "18h", 0.1433, 0.8567, 0.194], ["F", "18h", 0.1606, 0.8394, 0.9185]], "relaxed_in": "r²SCAN", "starting_structure": "a guess, made by putting other elements into another crystal's structure, and relaxing or resizing it with learned potentials"}, "ground_state": {"method": "r²SCAN", "program": "dft", "energy_above_hull_meV_per_atom": 0, "band_gap_eV": 3.52, "band_gap_with_spin_orbit_eV": 3.43, "magnetic_order": "none"}, "notes_on_the_results": {"notes": ["With 2% less and more volume (steps of 0.02 in ln V), and the shape and atoms relaxed, the pressure changes by +1.61 and −1.42 GPa, which is a bulk modulus of 75.6 GPa. Each 1% of volume changes a by 0.16% and c by 0.69%.", "The r²SCAN gap changes by −81 meV when squeezed and by +75 meV when stretched, so dE/d ln V is 3.89 eV and dE/dP is −51.4 meV per GPa.", "The least direct gap changes by −77 meV when squeezed and by +71 meV when stretched, so its dE/d ln V is 3.70 eV and its dE/dP is −48.9 meV per GPa."]}, "run_times": {"this_property": ["r²SCAN relaxation in a fixed cell, 5 runs (36 atoms, 108 k-points): from 17 s (4 steps) to 96 s (6 steps) on 16 vCPUs, summing to 4.3 min.", "r²SCAN single point with band energies, 3 runs (36 atoms, 25 k-points, bands at 16 k-points): 7 to 73 s each on 16 vCPUs, summing to 89 s.", "Together these used 93 vCPU-minutes."]}}